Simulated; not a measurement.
{"formula": "Ba2MgAg2", "space_group": "P4/mbm", "property": "plasma frequency and Fermi velocity", "method": {"name": "r²SCAN", "program": "The DFT code and BoltzTraP2 26.3.1", "known_error": "In our tests on 28 metals, its plasma frequencies missed the measured ones by 13% in the median and were mostly too high, most of all in the magnets Fe and FeSn, at 1.7 and 2.6 times the measured."}, "notes": ["BoltzTraP2 interpolated the bands from 420 irreducible k-points. The sums over the Fermi surface are at 300 K, without spin–orbit coupling. The plasma frequency is Drude's, unscreened. All electrons are taken to have one mean free path λ, which isn't calculated. Correlations that make electrons heavier are left out."], "values": {"plasma_frequency_eV": 3.09, "rms_fermi_velocity_1e5_m_per_s": 4.29, "resistivity_times_mean_free_path_1e-16_ohm_m2": 23.6, "lowest_plasma_frequency_eV": 2.98, "highest_plasma_frequency_eV": 3.14, "resistivity_times_mean_free_path_along_best_axis_1e-16_ohm_m2": 23.5, "resistivity_times_mean_free_path_along_worst_axis_1e-16_ohm_m2": 23.9}, "structure": {"cell": {"a": 8.533, "c": 4.627}, "sites": [["Ba", "4g", 0.1791, 0.6791, 0], ["Mg", "2b", 0, 0, 0.5], ["Ag", "4h", 0.3807, 0.8807, 0.5]], "relaxed_in": "r²SCAN", "starting_structure": "a calculated one from the Alexandria database"}, "ground_state": {"method": "r²SCAN", "program": "dft", "energy_above_hull_meV_per_atom": 40, "magnetic_order": "none"}, "notes_on_the_results": {"notes": ["The plasma frequency is 3.14 eV in the ab plane and 2.98 along c, with a root mean square of 3.09. On their own k-mesh, these sums have 0.67 states per eV and atom at the Fermi level.", "The resistivity times λ is 23.5 × 10⁻¹⁶ Ω m² in the ab plane and 23.9 along c, with a harmonic mean of 23.6.", "The remaining notes are on the crystal's structure and ground state.", "Another structure of this formula, one from Alexandria in space group C2/m, lies 20 meV per atom below the crystal."]}, "run_times": {"this_property": ["r²SCAN single point with band energies (10 atoms, 160 k-points, bands at 36 k-points): 17 s on 4 vCPUs (AMD EPYC).", "r²SCAN single point with band energies, 6 runs (10 atoms, 160 k-points): from 11 s (bands at 175 k-points) to 27 s (bands at 320 k-points) on 16 vCPUs (AMD EPYC), summing to 1.9 min.", "BoltzTraP2, band interpolation and Boltzmann transport, 4 runs (10 atoms, 8 bands): from 2 s (36 irreducible k-points) to 5 s (420 irreducible k-points) on 4 vCPUs (Intel Xeon), summing to 14 s.", "Together these used 33 vCPU-minutes."]}}